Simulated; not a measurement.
{"formula": "NaTlIBr", "space_group": "R3m", "property": "spin–orbit splittings at the band edges", "method": {"name": "r²SCAN with spin–orbit coupling", "program": "dft", "known_error": "In our tests on 11 semiconductors with no atom heavier than tellurium, r²SCAN's split-off energies were typically 5% under the measured ones (in Carrier and Wei, arXiv:cond-mat/0403409), while its gaps are usually too narrow, and its spin splittings have had only one test against measurement (Sakano et al., arXiv:1205.3005)."}, "notes": ["The bands, and so the gap, were made self-consistent with spin–orbit coupling, with no atom moved.", "The ground state's gap with the coupling is from another run, whose band edges were sought in another way.", "Coordinates of k are in the reciprocal axes of the conventional cell.", "The remaining notes are on the crystal's structure and ground state.", "Without spin–orbit coupling, the gap in r²SCAN+rVV10 of a halide of Tl or Pb is typically about 10% too narrow.", "With spin–orbit coupling a gap in r²SCAN+rVV10 is usually too narrow, so it needn't be nearer the real one than the gap without."], "structure": {"cell": {"a": 4.407, "c": 24.01}, "sites": [["Na", "3a", 0, 0, 0], ["Tl", "3a", 0, 0, 0.1569], ["I", "3a", 0, 0, 0.5856], ["Br", "3a", 0, 0, 0.3978]], "relaxed_in": "r²SCAN+rVV10", "starting_structure": "a calculated one from the Alexandria database"}, "values": {"r²SCAN_gap_without_the_coupling_eV": 3.0, "r²SCAN_gap_with_the_coupling_eV": 2.56, "valence_top_at": "near k = (0.03, 0.02, 1.49)", "conduction_bottom_at": "near k = (0.31, 0.31, 1.5)", "valence_spin_splitting_meV": 43, "valence_spin_splitting_coefficient_α_eV_Å": 0.39, "conduction_spin_splitting_meV": 620}, "ground_state": {"method": "r²SCAN+rVV10", "program": "dft", "energy_above_hull_meV_per_atom": 68, "magnetic_order": "none"}, "notes_on_the_results": {"notes": ["Without the coupling, the valence edge at the zone-boundary point k = (0, 0, 1.5) has three levels within 406 meV. With it, the second pair of levels there lies 235 meV lower than the first, and the third 1.05 eV lower. The closest fit to one threefold level has a split-off energy of 885 meV. That doesn't count as a value, since levels so far apart may be unrelated, and fit by chance.", "Without the coupling, the conduction edge isn't a threefold level that lies clear of the other bands, so it gets no split-off energy.", "Spins at the valence edge: the band's two branches lie 43 meV apart. The edge lies 0.065 Å⁻¹ from the zone-boundary point k = (0, 0, 1.5), where time reversal makes them meet, and 15 meV higher than the band there. Near that point they part by 2αk, with a linear coefficient α of 0.39 eV Å across [0 0 1] and next to nothing along it. The spins circle round the point at right angles to k, in Rashba's pattern. Their component along any one axis makes up at most 50% of their squared length, with each direction of k weighted by its splitting squared. Rashba's pattern makes up 100% of the spins' squared length, with the same weights.", "Spins at the conduction edge: the band's two branches lie 618 meV apart. The edge is a valley away from the k-points at which time reversal makes them meet, so it has no linear coefficient. Of such points the band comes nearest to the edge at the zone-boundary point k = (0.5, 0, 0.5), 130 meV higher, near which its branches part by 2αk, with α of 0.39 eV Å across [0 0 1] and next to nothing along it."]}, "run_times": {"this_property": ["r²SCAN single point, 2 runs (4 atoms): 5 s (75 k-points) and 9 s (338 k-points) on 4 vCPUs (Intel Xeon).", "r²SCAN single point with band energies, 2 runs (4 atoms, 75 k-points): 6 s (bands at 9 k-points) and 9 s (bands at 51 k-points) on 4 vCPUs (Intel Xeon).", "r²SCAN+SOC single point with band energies (4 atoms, 75 k-points, with a search for the band edges over many further k-points): 11 s on 16 vCPUs (Intel Xeon).", "Together these used 4.9 vCPU-minutes."]}}